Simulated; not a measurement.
{"formula": "Rb2CrF5", "space_group": "Pnma", "property": "band gap and magnetic moments under pressure", "method": {"name": "r²SCAN+U (U = 1 eV on Cr), from cells of slightly less and more volume with the shape and atoms relaxed, at 0 K", "program": "dft", "known_error": "In our tests of r²SCAN on nine mostly stiff crystals without moments, the gap's dE/d ln V was on average 1.0 eV from the measured one and its dE/dP 7 meV per GPa, though a soft crystal's error per GPa can be many times that, and those tests say nothing of a magnet's slopes."}, "notes": ["The remaining notes are on the crystal's structure and ground state.", "In our tests on five chlorides and bromides, the gap in r²SCAN with a U was up to 1.5 eV too narrow. We have tested no fluoride, whose gap may be several eV too narrow.", "r²SCAN+U can choose the wrong magnetic order, or give one to a crystal that really has none."], "caution": "Some of these results are doubtful; see the notes after them.", "values": {"gap_slope_with_pressure_meV_per_GPa": 18.5, "gap_slope_with_log_volume_eV": -0.7, "least_direct_gap_slope_with_log_volume_eV": -0.7, "log_moment_slope_with_log_volume": 0.03, "hydrostatic_bulk_modulus_GPa": 38.0}, "structure": {"cell": {"a": 7.483, "b": 5.75, "c": 11.996}, "sites": [["Rb", "4c", 0.0103, 0.25, 0.2243], ["Rb", "4c", 0.352, 0.25, 0.9162], ["Cr", "4c", 0.3424, 0.25, 0.5618], ["F", "4a", 0, 0, 0], ["F", "4c", 0.2126, 0.25, 0.4235], ["F", "4c", 0.4863, 0.25, 0.6905], ["F", "8d", 0.1955, 0.0137, 0.6181]], "relaxed_in": "r²SCAN+U (U = 1 eV on Cr)", "starting_structure": "a measured one from the Crystallography Open Database"}, "ground_state": {"method": "r²SCAN+U", "program": "dft", "energy_above_hull_meV_per_atom": 0, "band_gap_eV": 3.97, "magnetic_order": "antiferromagnetic"}, "notes_on_the_results": {"notes": ["With 2% less and more volume (steps of 0.02 in ln V), and the shape and atoms relaxed, in the same magnetic order, the pressure changes by +0.81 and −0.72 GPa, which is a bulk modulus of 38.0 GPa. Each 1% of volume changes a by 0.43%, b by 0.21% and c by 0.36%.", "The r²SCAN+U gap changes by +14 meV when squeezed and by −14 meV when stretched, so dE/d ln V is −0.70 eV and dE/dP is 18.5 meV per GPa.", "The least direct gap changes by +14 meV when squeezed and by −14 meV when stretched, so its dE/d ln V is −0.70 eV and its dE/dP is 18.3 meV per GPa.", "The integral of the spin density's size, which is 0.39 μB per atom, changes by −0.05% when squeezed and by +0.05% when stretched, so d ln m/d ln V is 0.03.", "A slope of under 1 eV in the volume is within the method's error, so even its sign is unsure."]}, "run_times": {"this_property": ["r²SCAN+U relaxation in a fixed cell, 6 runs (32 atoms, 80 k-points, spin-polarised): from 43 s (1 step) to 1.8 min (4 steps) on 16 vCPUs (AMD EPYC), summing to 8.3 min.", "r²SCAN+U single point with band energies, 3 runs (32 atoms, 80 k-points, bands at 36 k-points, spin-polarised): 62 to 77 s each on 16 vCPUs (AMD EPYC), summing to 3.5 min.", "Together these used 3.2 vCPU-hours."]}}